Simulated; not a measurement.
{"formula": "RbNbO3", "space_group": "Amm2", "property": "electric field gradients and quadrupole couplings", "method": {"name": "r²SCAN", "program": "dft", "known_error": "In our tests on 74 crystals, 83 quadrupole couplings of various elements lay typically 10% from the measured ones, and within 25% four times in five, though small ones can be far off."}, "notes": ["The gradients are for atoms at rest. Vzz is the tensor's principal value of largest size. A coupling is the size of eQVzz/h, for the isotope's tabulated quadrupole moment Q (Stone, IAEA, INDC(NDS)-0833, 2021). A site's number counts its element's sites in the structure's order.", "The remaining notes are on the crystal's structure and ground state.", "The measured crystal that matches it was made under high pressure, and may be only metastable at normal pressure.", "A real form can lie above another if it is made at high pressure or temperature. DFT can also misrank two forms, as r²SCAN puts rutile above anatase, and hcp Co above bcc.", "The gap in r²SCAN is typically 20 to 30% too narrow, by our tests."], "caution": "The crystal's structure or ground state is in some doubt; see the notes after the results.", "structure": {"cell": {"a": 3.981, "b": 5.865, "c": 5.907}, "sites": [["Rb", "2a", 0, 0, 0], ["Nb", "2b", 0.5, 0, 0.4781], ["O", "2a", 0, 0, 0.5239], ["O", "4e", 0.5, 0.2395, 0.2741]], "relaxed_in": "r²SCAN", "starting_structure": "a measured one from the Crystallography Open Database"}, "values": {"sites": {"Rb": {"Vzz_1e21_V_per_m2": 0.39, "asymmetry": 0.18, "isotope": "87Rb", "quadrupole_coupling_size_MHz": 1.24, "highest_NQR_line_MHz": 0.625}, "Nb": {"Vzz_1e21_V_per_m2": -6.84, "asymmetry": 0.58, "Vzz_axis": "along a (towards a neighbouring O)", "isotope": "93Nb", "quadrupole_coupling_size_MHz": 52.9, "highest_NQR_line_MHz": 8.57}, "O1": {"Vzz_1e21_V_per_m2": 3.52, "asymmetry": 0.01, "isotope": "17O", "quadrupole_coupling_size_MHz": 2.18, "highest_NQR_line_MHz": 0.654}, "O2": {"Vzz_1e21_V_per_m2": 2.03, "asymmetry": 0.09, "isotope": "17O", "quadrupole_coupling_size_MHz": 1.25, "highest_NQR_line_MHz": 0.376}}}, "ground_state": {"method": "r²SCAN", "program": "dft", "energy_above_hull_meV_per_atom": 28, "magnetic_order": "none"}, "notes_on_the_results": {"notes": ["By Löwdin's projections, Nb's d orbitals hold 3.11 electrons, and dxy + dx²−y² − (dxz + dyz)/2 − dz² is +0.02, with z along the axis of Vzz. These counts move charge from anions to cations, so they compare only between sites with like neighbours, and to about 0.03 electron. A positive imbalance makes Vzz more positive, but uneven p orbitals, which aren't counted, often outweigh it.", "The remaining notes are on the crystal's structure and ground state.", "The crystal lies 28 meV per atom above another structure of this formula, a measured one (COD 1530739) in space group P-1."]}, "run_times": {"this_property": ["r²SCAN single point with electric field gradients (5 atoms, 600 k-points): 8 s on 4 vCPUs (AMD EPYC).", "r²SCAN single point (5 atoms, 600 k-points): 11 s on 4 vCPUs (AMD EPYC).", "Together these used 76 vCPU-seconds."]}}